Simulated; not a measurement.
{"formula": "Na3MnBr6", "space_group": "C2/c", "property": "band gap", "method": {"name": "HSE06, without phonons or spin–orbit coupling", "program": "dft", "known_error": "We have no test on such magnets, and in our tests on 44 magnetic insulators of 3d metals HSE06 missed the measured gap by 0.7 eV on average."}, "notes": ["The least direct gap is taken within one spin.", "HSE06's band edges were sought on its k-mesh, at points where the ground state's bands lie at or near their edges, and where its own levels pointed to a narrower gap. So a place that symmetry doesn't fix is usually taken from those bands, and is only rough.", "HSE06 can hold up moments and open a false gap in a compound that is really a metal, as many with one d electron or a mixed valence are.", "Coordinates of k are in the reciprocal axes of the conventional cell.", "The remaining notes are on the crystal's structure and ground state.", "r²SCAN+U+rVV10 can choose the wrong magnetic order, or give one to a crystal that really has none."], "structure": {"cell": {"a": 7.035, "b": 12.681, "c": 12.695, "beta": 92.48}, "sites": [["Na", "4e", 0, 0.0082, 0.25], ["Na", "8f", 0.0032, 0.3363, 0.961], ["Mn", "4e", 0, 0.3346, 0.25], ["Br", "8f", 0.1313, 0.1844, 0.1276], ["Br", "8f", 0.1582, 0.4759, 0.1287], ["Br", "8f", 0.2079, 0.1578, 0.6326]], "relaxed_in": "r²SCAN+U+rVV10 (U = 1.7 eV on Mn)", "starting_structure": "a calculated one from the Open Quantum Materials Database"}, "values": {"band_gap_eV": 0.83, "gap_type": "indirect", "valence_top_at": "Γ", "conduction_bottom_at": "near k = (0.4, 0.01, −0.49)", "least_direct_gap_eV": 0.89, "sizes_of_the_largest_moments_within_atomic_spheres_μB": {"Mn": 4.01}}, "ground_state": {"method": "r²SCAN+U+rVV10", "program": "dft", "energy_above_hull_meV_per_atom": 63, "band_gap_eV": 0.11, "magnetic_order": "ferromagnetic"}, "notes_on_the_results": {"notes": ["Both edges belong to the majority spin.", "The remaining notes are on the crystal's structure and ground state.", "The crystal's relaxation began in space group P-31c with 20 atoms in the primitive cell, and didn't keep that symmetry."]}, "run_times": {"this_property": ["HSE06 single point with band energies, 3 runs (20 atoms, 18 k-points, spin-polarised): from 49 s (bands at 8 k-points) to 72 s (bands at 16 k-points) on 32 vCPUs (Intel Xeon), summing to 2.9 min.", "PBEsol+U single point, 2 runs (20 atoms, 4 k-points, spin-polarised): 12 s each on 4 vCPUs (Intel Xeon).", "PBEsol+U search for the lowest filling of the orbitals (20 atoms, 4 k-points, spin-polarised, light settings): 29 s on 4 vCPUs (Intel Xeon).", "Together these used 96 vCPU-minutes."]}}